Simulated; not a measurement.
{"formula": "K2TlVO4", "space_group": "Pmmn", "property": "effective masses", "method": {"name": "r²SCAN without spin–orbit coupling or phonons, as the bare bands' conductivity masses, averaged over each edge's carriers at 300 K", "program": "The DFT code and BoltzTraP2 26.3.1", "known_error": "We have no test on bands as narrow as its holes', whose masses depend strongly on the functional, and whose real carriers often hop as small polarons, while in our tests the electrons' masses of 12 semiconductors were 8% off HSE06's."}, "notes": ["A carrier's mass is the harmonic mean over directions.", "The distance to the next band is the least at one k-point, among the states within 0.1 eV of the edge.", "Spin–orbit coupling on its heavy atoms can change the masses markedly.", "Coordinates of k are in the reciprocal axes of the conventional cell.", "The remaining notes are on the crystal's structure and ground state.", "In a chromate or an alkali metal's vanadate, the gap in r²SCAN can be too wide, as four were by 15 to 23% in our tests.", "With spin–orbit coupling a gap in r²SCAN is usually too narrow, so it needn't be nearer the real one than the gap without."], "values": {"electron_mass_mₑ": 1.4, "electron_masses_by_direction_mₑ": {"along a": 0.81, "along c": 1.3, "along b": 6.4}, "electron_density_of_states_mass_mₑ": 2.7, "effective_density_of_conduction_states_at_300_K_per_cm3": 1.1e+20, "conduction_bottom_at": "zone-boundary point k = (0.5, 0.5, 0)", "distance_to_the_next_conduction_band_eV": 0.0, "hole_mass_mₑ": 3.7, "hole_masses_by_direction_mₑ": {"along c": 3.1, "along b": 3.3, "along a": 5.7}, "hole_density_of_states_mass_mₑ": 5.8, "effective_density_of_valence_states_at_300_K_per_cm3": 3.5e+20, "valence_top_at": "near k = (0.2, 0, 0.5)", "distance_to_the_next_valence_band_eV": 0.0}, "structure": {"origin_choice": 2, "cell": {"a": 5.812, "b": 8.42, "c": 6.011}, "sites": [["K", "4e", 0.25, 0.0115, 0.2307], ["Tl", "2a", 0.25, 0.25, 0.7012], ["V", "2b", 0.25, 0.75, 0.8154], ["O", "4e", 0.25, 0.581, 0.6602], ["O", "4f", 0.5105, 0.25, 0.014]], "relaxed_in": "r²SCAN", "starting_structure": "a calculated one from the Alexandria database"}, "ground_state": {"method": "r²SCAN", "program": "dft", "energy_above_hull_meV_per_atom": 0, "magnetic_order": "none"}, "notes_on_the_results": {"notes": ["Two bands meet at the conduction bottom, to within 5 meV.", "The remaining notes are on the crystal's structure and ground state.", "The crystal's relaxation began in space group Pmn2_1 with 16 atoms in the primitive cell, and ended within 0.03 Å of the higher symmetry of space group Pmmn."]}, "run_times": {"this_property": ["r²SCAN single point with band energies, 6 runs (16 atoms, 36 k-points): from 4 s (bands at 45 k-points) to 13 s (bands at 249 k-points) on 16 vCPUs, summing to 50 s.", "BoltzTraP2, band interpolation and Boltzmann transport (16 atoms, 8 bands, 569 irreducible k-points): 17 s on 4 vCPUs (Intel Xeon).", "Together these used 14 vCPU-minutes."]}}